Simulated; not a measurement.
{"layers_of": "Me-amd", "formula": "C4H9N2", "series": "Only the coverage changes.", "abbreviations": {"Me-amd": "N,N'-dimethylacetamidinate, C4H9N2"}, "face": "NiAl(100)", "about": "Part of a network of reactions for the thermal atomic layer deposition of NiAl on itself. The slab was cut from the crystal at rev-vdW-DF2's lattice (a = 2.881 Å), and is 8.6 Å thick, with its lowest 57% of atoms held and Al outermost. In rev-vdW-DF2 its surface energy is 26% above that of the lowest face that was tried, (110), at chemical potentials midway between those of the film's equilibria with its two neighbouring solids. In rev-vdW-DF2's tests of this slab with Cl, CO and an adatom, a finer k-mesh than the energies' moved an energy of adsorption by up to 0.02 eV (1.4%), a wider cell (where the site was the same) by 0.007 eV (0.4%), and more held layers by 0.03 eV (1.9%), where the percentages are of those energies' mean size.", "method": "Plane-wave PAW DFT in our DFT code. rev-vdW-DF2 made the structures and vibrations, from starts that learned potentials proposed, and r²SCAN+rVV10, optB88-vdW and RPBE are single points on those structures. optB88-vdW is close kin to rev-vdW-DF2, so their agreement shows little. RPBE has no dispersion, so it binds large fragments too weakly, to the slab and to each other. A star marks what is adsorbed. Energies are electronic, with no zero-point energy unless they say so. PET-MAD ran with D3 dispersion. The slab is Al48Ni36, with its lowest 48 atoms held, in a cell of 1.00 nm² by 27.5 Å, with a dipole correction. Its k-mesh is 2×2 shifted for structures and 3×3 shifted for energies, which are extrapolated from a Gaussian smearing of 0.2 eV. Each energy had a search for lower electronic states. rev-vdW-DF2's also tested for a magnet, and the other methods have spin only where it found one. Each layer is the lowest that was found with every copy whole and touching the slab, and with no atom of the slab over about 1.8 Å from its site. It has to repeat with the cell, so an order that doesn't fit is missed. Copies may not come within bonding distance, of about 1.25 single bonds, except by metal, Si or B atoms, or as bare P. Nothing here tests a layer against breaking up, or against a compound of the film. The cell holds only a few copies, and some counts can't pack evenly in it. So where the binding jumps, and by how much, depends on the cell as well as on the ligand. ", "known_errors": ["Against 9 binding energies of H, O and small molecules on Ru, Rh and Ir, derived from measurements, the mean absolute error was 0.33 eV (29% of the mean size) in rev-vdW-DF2, 0.49 (43%) in r²SCAN+rVV10, 0.33 (29%) in optB88-vdW and 0.29 (25%) in RPBE. In rev-vdW-DF2, all of them were too strong. RPBE's error is mostly that of NH₃ and two alkanes, which it binds too weakly or not at all. In rev-vdW-DF2, 7 differences between them of over 0.2 eV (0.61 on average) were 25% off, and 100% had the right sign. So rev-vdW-DF2 missed our pass mark (0.2 eV and 25%, with differences under 50% off and 85% right in sign). Trends between faces are barely tested. No measured case had a halogen, a precursor or a large ligand, or was on Mo or a compound.", "Against the 7 densest layers seen in vacuum on Ru and Rh, the mean absolute error was 0.10 of a layer (17% of the mean size) in rev-vdW-DF2, 0.14 (23%) in r²SCAN+rVV10, 0.10 (17%) in optB88-vdW and 0.08 (14%) in RPBE. Ours end where one more molecule binds by under 30 kT, partly at assumed temperatures, and Cl's and Br's were 56% and 31% too dense in rev-vdW-DF2, though slow sticking may limit the measured ones. Against 2 measured falls of binding with coverage on Ru, the mean absolute error was 0.18 eV (41% of the mean size) in rev-vdW-DF2, 0.15 (34%) in r²SCAN+rVV10, 0.18 (40%) in optB88-vdW and 0.07 (16%) in RPBE. So rev-vdW-DF2 met our pass mark (20% in the layers, and 0.2 eV and 50% in the falls). No measured case was of a large ligand, or on Mo or a compound.", "For 42 random fragments and faces, a search twice as long from another seed differed by 0.010 eV a copy on average over 216 counts (4% of their mean change with coverage), and 0.24 at worst, where no atom of the slab had moved by over 0.8 Å. Where one had, it was 0.037 eV a copy on average over 69 counts (11% of their mean change with coverage), and 0.23 at worst.", "In 54 random cases with no spin in the narrower cells, VASP's r²SCAN+rVV10 gave the changes in a copy's mean energy with coverage within 0.011 eV of this program's on average (2.4% of their mean size), and 0.05 eV at worst."], "search": "At each count the learned potential PET-MAD began 80 to 96 relaxations, of ordered and random arrangements and of changes to the lowest. Another learned potential also ranked the lowest, with short anneals. DFT relaxed up to 5 of each count, and a lower one may exist.", "reaction": "4 CH4(g) + 2 NH3(g) → Me-amd* + 6.5 H2(g)", "how_to_read": "A further copy's energy is the mean for those added since the row before. Structures have z from the clean slab's highest atom, and leave out H. Distances between copies leave out H.", "clean_face_in_rev-vdW-DF2": {"sides_Å": [[10.39, 0.0], [-3.99, 9.59]], "repeats_of_its_smallest_cell": 12, "work_function_eV": 4.22, "highest_atoms_Å": "Ni 2.40 8.79 -1.36; Ni 4.79 7.19 -1.37; Ni 7.19 5.59 -1.36; Ni -1.60 7.99 -1.37; Ni 0.80 6.39 -1.37; Ni 3.20 4.79 -1.37; Ni 5.59 3.20 -1.37; Ni 7.99 1.60 -1.36; Ni -0.80 4.00 -1.36; Ni 1.60 2.40 -1.36; Ni 3.99 0.80 -1.37; Ni 0.00 0.00 -1.37; Al 2.80 6.79 0.00; Al 5.19 5.19 0.00; Al 7.59 3.59 0.00; Al -1.20 5.99 0.00; Al 1.20 4.40 0.00; Al 3.60 2.80 0.00; Al 5.99 1.20 0.00; Al 4.39 9.19 0.00; Al -0.40 2.00 0.00; Al 2.00 0.40 0.00; Al 0.40 8.39 0.00; Al 6.79 7.59 0.00"}, "layers": [{"copies": 1, "per_nm²": 1.0, "each_further_copy_eV": {"rev-vdW-DF2": 1.6, "r²SCAN+rVV10": 2.01, "optB88-vdW": 1.42, "RPBE": 3.46, "range": "2.04 eV, 96% of their mean size (0.59 eV without RPBE)", "signs": "agree"}, "in_rev-vdW-DF2": {"copies_by_their_bonds": {"N to 1 Al (×2)": 1}, "bonds_to_the_slab_Å": {"N–Al": "1.94"}, "mean_bader_charge_e": -1.0, "work_function_eV": 3.09, "largest_move_of_a_slab_atom_Å": 0.12, "structure_Å": "C 9.72 6.78 2.83; N 9.07 5.75 2.02; C 8.52 4.71 2.66; C 8.75 4.56 4.14; N 7.78 3.79 2.02; C 7.10 2.78 2.83"}}, {"copies": 2, "per_nm²": 2.0, "each_further_copy_eV": {"rev-vdW-DF2": 1.76, "r²SCAN+rVV10": 2.16, "optB88-vdW": 1.53, "RPBE": 3.95, "range": "2.42 eV, 103% of their mean size (0.63 eV without RPBE)", "signs": "agree"}, "mean_of_all_copies_eV": {"rev-vdW-DF2": 1.68, "r²SCAN+rVV10": 2.09, "optB88-vdW": 1.47, "RPBE": 3.71}, "in_rev-vdW-DF2": {"copies_by_their_bonds": {"N to 1 Al (×2)": 2}, "bonds_to_the_slab_Å": {"N–Al": "1.95 to 1.96"}, "to_the_nearest_other_copy_Å": "3.23", "mean_bader_charge_e": -1.03, "work_function_eV": 2.42, "largest_move_of_a_slab_atom_Å": 0.14, "structure_Å": "C 1.44 -0.38 2.80; N 2.08 0.65 1.98; C 2.56 1.74 2.62; C 2.21 1.95 4.07; N 3.32 2.65 1.99; C 3.93 3.69 2.81; C 8.15 4.37 2.80; N 7.51 3.34 1.98; C 7.03 2.25 2.61; C 7.39 2.03 4.07; N 6.27 1.34 1.99; C 5.66 0.30 2.81"}}, {"copies": 3, "per_nm²": 3.0, "each_further_copy_eV": {"rev-vdW-DF2": 2.27, "r²SCAN+rVV10": 2.72, "optB88-vdW": 1.99, "RPBE": 4.83, "range": "2.84 eV, 96% of their mean size (0.73 eV without RPBE)", "signs": "agree"}, "mean_of_all_copies_eV": {"rev-vdW-DF2": 1.88, "r²SCAN+rVV10": 2.3, "optB88-vdW": 1.65, "RPBE": 4.08}, "in_rev-vdW-DF2": {"copies_by_their_bonds": {"N to 1 Al (×2)": 3}, "bonds_to_the_slab_Å": {"N–Al": "1.95 to 1.98"}, "to_the_nearest_other_copy_Å": "3.16 to 3.21", "mean_bader_charge_e": -1.04, "work_function_eV": 1.94, "largest_move_of_a_slab_atom_Å": 0.17, "structure_Å": "C -0.43 5.50 2.85; N -1.45 6.14 2.02; C -2.45 6.77 2.66; C -2.54 6.68 4.17; N -3.37 7.48 2.00; C -4.33 8.24 2.81; C 11.00 2.04 2.79; N 9.81 2.23 1.96; C 8.67 2.56 2.60; C 8.50 2.15 4.05; N 7.68 3.19 1.98; C 6.52 3.57 2.78; C 3.17 5.84 2.80; N 2.52 6.86 1.97; C 1.76 7.77 2.60; C 2.05 8.07 4.06; N 0.79 8.44 1.98; C -0.04 9.33 2.79"}}, {"copies": 4, "per_nm²": 4.0, "each_further_copy_eV": {"rev-vdW-DF2": 4.27, "r²SCAN+rVV10": 4.52, "optB88-vdW": 4.08, "RPBE": 7.95, "range": "3.87 eV, 74% of their mean size (0.44 eV without RPBE)", "signs": "agree"}, "mean_of_all_copies_eV": {"rev-vdW-DF2": 2.48, "r²SCAN+rVV10": 2.85, "optB88-vdW": 2.26, "RPBE": 5.05}, "in_rev-vdW-DF2": {"copies_by_their_bonds": {"N to 1 Al (×2)": 4}, "bonds_to_the_slab_Å": {"N–Al": "1.94 to 2.01"}, "to_the_nearest_other_copy_Å": "2.85 to 2.87", "mean_bader_charge_e": -1.04, "work_function_eV": 1.75, "largest_move_of_a_slab_atom_Å": 0.27, "structure_Å": "C 7.10 0.48 2.44; N 5.98 1.21 1.88; C 5.07 1.80 2.63; C 5.10 1.70 4.15; N 4.06 2.51 2.07; C 3.22 3.20 3.03; C -0.63 5.62 2.91; N -1.60 6.24 2.02; C -2.61 6.91 2.60; C -2.75 7.01 4.11; N -3.53 7.52 1.85; C -4.60 8.30 2.44; C 10.87 1.81 2.87; N 9.79 2.25 1.99; C 8.75 2.82 2.63; C 8.66 2.64 4.14; N 7.80 3.48 1.96; C 6.82 4.22 2.73; C 3.36 6.25 2.93; N 2.45 6.94 2.02; C 1.48 7.66 2.64; C 1.58 7.81 4.15; N 0.52 8.26 1.94; C -0.58 8.91 2.63"}}], "denser_layers": "With 5 copies DFT's relaxations left no such layer: a copy rose out of contact with the slab (6 starts). So the last row is where the search ended, and a real layer may saturate before or after it.", "whether_the_methods_agree_on_further_copies": {"margin_eV": 0.05, "on_each_member's_sign": {"agree": 4, "disagree": 0}, "on_each_pair's_order": {"agree": 6, "disagree": 0}}, "run_times": ["a search for a fragment's layers with the learned potential PET-MAD (174 atoms): 3,075 s on 16 vCPUs (AMD EPYC).", "anneals by molecular dynamics, and relaxations with a learned potential, and not DFT, 6 runs (99 to 174 atoms): 98 to 148 s each on one shared H100.", "relaxations with a learned potential, and not DFT, 6 runs (99 to 174 atoms): 2 to 6 s each on one shared H100.", "rev-vdW-DF2 relaxation of a slab in our DFT code, 28 runs (84 to 174 atoms): 53 to 1,274 s each on 16 vCPUs (AMD EPYC, Intel Xeon).", "rev-vdW-DF2 single point on a slab in our DFT code, with a search for lower electronic states, 6 runs (84 to 144 atoms): 37 to 879 s each on 16 vCPUs (AMD EPYC, Intel Xeon).", "r²SCAN+rVV10 single point on a slab in our DFT code, with a search for lower electronic states, 5 runs (84 to 144 atoms): 130 to 296 s each on 16 vCPUs (AMD EPYC, Intel Xeon).", "optB88-vdW single point on a slab in our DFT code, with a search for lower electronic states, 5 runs (84 to 144 atoms): 43 to 148 s each on 16 vCPUs (AMD EPYC, Intel Xeon).", "RPBE single point on a slab in our DFT code, with a search for lower electronic states, 5 runs (84 to 144 atoms): 37 to 138 s each on 16 vCPUs (AMD EPYC, Intel Xeon)."]}